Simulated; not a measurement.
{"formula": "Po2Se", "space_group": "P6_3mc", "property": "orbital make-up of the electronic states", "method": {"name": "r²SCAN+rVV10, with Löwdin's projections of the states", "program": "our DFT code", "known_error": "In our tests on 61 crystals, our DFT code and VASP agreed within 0.05 eV on a centre and 1 point on a share nine times in ten, but another choice of orbitals often changes a share by 10 to 60% of itself, and typically moves a centre by 0.1 eV, or by 0.3 for an early metal's d and 0.7 for a metal's p."}, "notes": ["Our DFT code projects the states on free atoms' orbitals, made orthogonal by Löwdin's method, and our own script averages over energy, so counts and shares are approximate.", "A shell's centre is the mean energy of the middle 80% of its filled states, over all its element's atoms, and its marks are the means around their 10% and 90% points. Its count includes its share of the bonds, so a formally empty shell has one too.", "Energies are from the valence-band top, and states are counted down to −17 eV. A shell may have gaps between its marks, so its centre is a mean and needn't be a level. Weight in a distant band can pull a mark far out, and the centre too.", "The shares of the highest filled and the lowest empty state are means over any states that are degenerate with them. Those within 0.3 eV can differ, since a flatter band nearby can outweigh that state.", "The rest of the states lies in shells that aren't named, such as most elements' outer s, or in no orbital, as between the atoms.", "These states are calculated without spin–orbit coupling, which would split Po 6p and Se 4p, and could mix or swap the make-up of the band edges.", "The remaining notes are on the crystal's structure and ground state.", "Nearly all the compounds of Po from which the hull is built are copies of like elements' compounds, so a missing competing phase is likelier than usual.", "Without spin–orbit coupling, the gap in r²SCAN+rVV10 of a compound of Pb, Bi or Po can be far wider than the real one, as it is in PbTe and Bi₂Te₃.", "With spin–orbit coupling a gap in r²SCAN+rVV10 is usually too narrow, so it needn't be nearer the real one than the gap without."], "values": {"filled_shells": {"Po 6p": {"electrons_per_atom": 3.7, "centre_eV": -2.92, "lower_mark_eV": null, "upper_mark_eV": -0.6}, "Se 4p": {"electrons_per_atom": 4.5, "centre_eV": -2.22, "lower_mark_eV": -4.7, "upper_mark_eV": -0.4}}, "shares_within_0.3_eV_of_the_valence_band_top_percent": {"Se 4p": 51, "Po 6p": 43, "the rest": 6}, "shares_within_0.3_eV_of_the_conduction_band_bottom_percent": {"Po 6p": 80, "Se 4p": 10, "the rest": 10}, "shares_of_the_highest_filled_state_percent": {"Se 4p": 52, "Po 6p": 41, "the rest": 7}, "shares_of_the_lowest_empty_state_percent": {"Po 6p": 78, "Se 4p": 5, "the rest": 17}}, "structure": {"cell": {"a": 4.234, "c": 12.676}, "sites": [["Po", "2a", 0, 0, 0], ["Po", "2b", "1/3", "2/3", 0.1566], ["Se", "2b", "1/3", "2/3", 0.7861]], "relaxed_in": "r²SCAN+rVV10", "starting_structure": "a guess, made by putting other elements into another crystal's structure, with its cell estimated from like compounds, by learned potentials and a fit to DFT's volumes"}, "ground_state": {"method": "r²SCAN+rVV10", "program": "our DFT code", "energy_above_hull_meV_per_atom": 0, "magnetic_order": "none"}, "notes_on_the_results": {"notes": ["Part of Po 6p lies far down, among the s bands, which pull its lower mark down to −6.5 eV, so that isn't given as a value.", "The remaining notes are on the crystal's structure and ground state.", "Spin–orbit coupling takes the ground state's density of states at the Fermi level from 0.00 to 0.19 per eV per atom."]}, "run_times": {"this_property": ["Our DFT code, r²SCAN+rVV10 single point with density of states (6 atoms, 192 k-points, 1,125-point k-mesh for the density of states): 24 s on 16 vCPUs (Intel Xeon)."]}}